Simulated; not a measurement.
{"formula": "Gd2W4O15", "space_group": "P-1", "property": "refractive index and optical absorption", "method": {"name": "r²SCAN by independent particles, moved to HSE06's gap, without excitons, local fields, phonons or spin–orbit coupling", "program": "dft", "known_error": "We have no test on magnets, and in our tests on 54 other crystals with direct gaps over 1.2 eV, it missed the refractive index measured below the gap by 3% on average."}, "notes": ["In a magnet one shift for all transitions is crude, and those within an ion's own shell, which colour many such crystals, are missing. If p, d or f levels of W form a band edge, spin–orbit coupling mixes them, which can brighten a weak or forbidden transition, though not one that parity forbids. r²SCAN misplaces the f levels of Gd, so the transitions from or to them are unreliable.", "Spin–orbit coupling, which is left out, narrows the band gap by an estimated 0.06 eV, and may move the onsets by as much.", "The onsets share the error of HSE06's gap. In our tests on 35 oxides of early transition metals to which it gave over 4 eV, HSE06's gap was always wider than the measured one, mostly an edge of absorption, by 1.0 eV on average.", "Coordinates of k are in the reciprocal axes of the conventional cell.", "The remaining notes are on the crystal's structure and ground state.", "In a wide-gap oxide of Ti, V, Nb, Ta, Mo or W, the gap in r²SCAN is typically 0 to 15% below the measured edge of absorption, by our tests.", "r²SCAN can choose the wrong magnetic order, or give one to a crystal that really has none."], "caution": "The crystal's structure or ground state is in some doubt; see the notes after the results.", "structure": {"cell": {"a": 7.188, "b": 7.486, "c": 11.753, "alpha": 89.46, "beta": 83.36, "gamma": 83.78}, "sites": [["Gd", "2i", 0.1732, 0.0963, 0.2213], ["Gd", "2i", 0.2582, 0.5868, 0.78], ["W", "2i", 0.0666, 0.7662, 0.4811], ["W", "2i", 0.2206, 0.5816, 0.1274], ["W", "2i", 0.2715, 0.0813, 0.872], ["W", "2i", 0.4101, 0.3328, 0.4586], ["O", "2i", 0.0729, 0.4106, 0.181], ["O", "2i", 0.0882, 0.7338, 0.6296], ["O", "2i", 0.1164, 0.9684, 0.4054], ["O", "2i", 0.155, 0.9031, 0.8167], ["O", "2i", 0.1473, 0.7973, 0.1876], ["O", "2i", 0.1744, 0.2711, 0.5424], ["O", "2i", 0.1983, 0.1131, 0.0195], ["O", "2i", 0.1987, 0.578, 0.4135], ["O", "2i", 0.213, 0.6013, 0.9787], ["O", "2i", 0.2279, 0.2897, 0.8011], ["O", "2i", 0.3737, 0.2452, 0.324], ["O", "2i", 0.4202, 0.5021, 0.5998], ["O", "2i", 0.453, 0.5098, 0.1538], ["O", "2i", 0.4251, 0.827, 0.496], ["O", "2i", 0.4851, -0.0125, 0.1493]], "relaxed_in": "r²SCAN", "starting_structure": "a calculated one from the Materials Project"}, "values": {"refractive_index_at_long_wavelengths": 1.98, "electronic_permittivity": 3.91, "refractive_index_at_589_nm": 2.02, "refractive_index_at_589_nm_by_polarisation": {"at 34° from a": 2.0, "at 30° from c": 2.02, "at 50° from b": 2.05}, "birefringence_at_long_wavelengths": 0.049, "birefringence_at_589_nm": 0.051, "abbe_number": 34, "onset_of_direct_absorption_at_1_per_μm_eV": 5.26, "onset_above_band_gap_eV": 0.09, "onset_of_direct_absorption_at_10_per_μm_eV": 5.62, "direct_absorption_at_589_nm_per_μm": 0, "efficiency_of_an_ideal_solar_cell_0.5_μm_thick_by_direct_absorption_percent": 0.0}, "ground_state": {"method": "r²SCAN", "program": "dft", "energy_above_hull_meV_per_atom": 29, "magnetic_order": "antiferromagnetic", "kind_of_order_is_decided_in_this_method": false}, "notes_on_the_results": {"notes": ["Every transition is moved up by 1.12 eV, which makes the least direct gap 5.19 eV, as in HSE06. That is also its band gap, to within 0.02 eV.", "The transition across r²SCAN's least direct gap, at a point near k = (0.5, 0.1, 0.37), is weak: its Kane energy 2|p|²/m is 0.02 eV, as a mean over polarisations. The first transition at that point whose mean Kane energy is 1 eV or more lies 1.00 eV higher.", "The polarisations' onsets lie close together: their spread, from where one reaches 1 per μm to where all do, is 0.06 eV.", "Up to 12 eV, the mean ε₂, smoothed by 0.1 eV, has peaks of 6.0 at 6.9 eV and 4.7 at 11.3 eV.", "The remaining notes are on the crystal's structure and ground state.", "The crystal's relaxation moved far from the starting structure.", "The magnetic order is undecided, since the lowest states are too close to rank with confidence."]}, "run_times": {"this_property": ["HSE06 single point with band energies (42 atoms, 12 k-points, bands at 9 k-points, spin-polarised): 2.5 min on 32 vCPUs (AMD EPYC).", "r²SCAN single point with independent-particle optics (42 atoms, 72 k-points, 401 bands, k·p interpolation between the k-points, spin-polarised): 10 min on 16 vCPUs (AMD EPYC).", "r²SCAN single point with independent-particle optics (42 atoms, 72 k-points, 1 k-point for the optics, 162 empty bands, spin-polarised): 9.3 min on 16 vCPUs (AMD EPYC).", "Together these used 6.6 vCPU-hours."]}}